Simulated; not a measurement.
{"material": "amorphous Ti₀.₈Sc₀.₂O₁.₉ on Si", "family": "amorphous insulators on silicon, germanium and other cubic channels", "design": {"channel": "Si", "host": "Ti", "guest": "Sc", "share": 0.2, "nitrogen": 0}, "what": "one cell of amorphous Ti₀.₈Sc₀.₂O₁.₉", "formula": "Sc8Ti32O76", "method": "Quenched from the melt with the learned potential PET-MAD, which also gave the vibrations, and relaxed with its cell in r²SCAN (our DFT code). The gap with vibrations is from one snapshot, so its difference from the gap at rest is noisy. A gap is at Γ. It passes over one filled level for every 20 anions, and up to as many empty ones that are spread over fewer than ten atoms. The number of empty levels that are passed over is 1 in r²SCAN, 1 in HSE06, and in dielectric-dependent PBE0 0 at rest and 3 in the snapshot. So those four gaps may not all end on the same level. With no empty level passed over in each, and the same filled ones, the gaps would be 3.49, 4.72, 5.15 and 4.76 eV. Our DFT code is version 0.2.0, and VASP is version 6.6.1, in our patched build r10. PET-MAD gives forces in two ways, as the gradient of its energy and by a quicker direct prediction, which needn't agree with it. This cell was quenched with the gradient, and the glasses in the method's own check against measurements with the direct forces. The optical permittivity is from r²SCAN in VASP.", "check_against_measurements": {"summary": "This method failed its check, against internal photoemission from one group on 12 channels and photoemission from seven groups on silicon. Between channels, a change in the insulator's conduction edge over the channel's valence edge was 0.68 eV off (root mean square), where 0.5 was allowed and predicting no change gives 0.70. A change of insulator was 0.69 eV off for electrons, against 0.64, and 0.87 for holes, against 0.92. Without silica, both were about twice as far off as predicting no change. Against internal photoemission, the conduction edges of insulators other than silica lay 0.5 eV too low on silicon, on average, and 0.5 eV too high on germanium. Barriers for holes were 0.7 eV too high on average, and Al₂O₃'s and HfO₂'s on silicon 0.9 to 2.3 eV too high. Nine of the alloy channels weren't compared, SiGe among them. The channel's gap, which the barrier for electrons subtracts, is unchecked, as are the density, the permittivity and the bonds.", "properties": {}}, "caveats": ["By our own rule, a cell is partly crystallised if its cations' strongest Bragg peak is over half a perfect crystal's. Glassy ones have 0.15 to 0.4 of it, and some lie between.", "The hybrid's gaps of these glasses can miss those of real films by about 2 eV either way. Silica's is 9.9 eV against a measured 8.9 (Afanas'ev and Stesmans, 2000)."], "quench_ps": 14.1, "partly_crystallised": false, "density_g_cm3": 3.487, "optical_permittivity_zz": 4.639, "gap_ev": {"r2scan": 3.54, "hse06": 4.748, "dielectric_dependent_pbe0": 5.15, "dielectric_dependent_pbe0_with_vibrations": 4.961}, "cations": {"Sc": {"anions_around": 6.25, "median_bond_angstrom": 2.124}, "Ti": {"anions_around": 5.219, "median_bond_angstrom": 1.905}}, "largest_force_left_ev_angstrom": 0.049, "structure_from_learned_potential": {"lattice_angstrom": [[11.42, 0.0, 0.0], [0.0, 11.42, 0.0], [0.0, 0.0, 11.42]], "sites_fractional": [["O", 0.0887, 0.9292, 0.3187], ["O", 0.831, 0.3143, 0.9605], ["O", 0.0443, 0.3506, 0.3862], ["O", 0.2777, 0.2615, 0.8115], ["Ti", 0.552, 0.5584, 0.1939], ["Ti", 0.8929, 0.395, 0.3438], ["Sc", 0.5644, 0.5281, 0.9104], ["Ti", 0.0759, 0.9447, 0.4992], ["O", 0.999, 0.1536, 0.2173], ["O", 0.7192, 0.2108, 0.7532], ["O", 0.3293, 0.0842, 0.6173], ["Ti", 0.4234, 0.338, 0.8031], ["O", 0.5682, 0.6764, 0.8232], ["O", 0.6415, 0.4799, 0.0787], ["Sc", 0.9526, 0.9175, 0.1972], ["Ti", 0.4057, 0.1554, 0.011], ["Sc", 0.2501, 0.0821, 0.772], ["O", 0.0976, 0.9263, 0.0879], ["O", 0.795, 0.6745, 0.57], ["Ti", 0.1563, 0.2199, 0.1777], ["O", 0.5333, 0.8979, 0.2232], ["Ti", 0.0189, 0.2138, 0.4799], ["O", 0.0366, 0.5121, 0.57], ["Ti", 0.608, 0.2743, 0.6281], ["O", 0.0264, 0.2724, 0.6212], ["O", 0.6819, 0.9868, 0.8913], ["Ti", 0.3104, 0.476, 0.1313], ["O", 0.446, 0.422, 0.2209], ["O", 0.3937, 0.2911, 0.4134], ["O", 0.2183, 0.3593, 0.2294], ["O", 0.4748, 0.1029, 0.1382], ["O", 0.8535, 0.2535, 0.4149], ["O", 0.476, 0.2847, 0.9458], ["Ti", 0.2088, 0.9398, 0.21], ["O", 0.4458, 0.7925, 0.5071], ["O", 0.6872, 0.7363, 0.3892], ["O", 0.6495, 0.8535, 0.7187], ["O", 0.2098, 0.9265, 0.8541], ["O", 0.1084, 0.6615, 0.9749], ["Ti", 0.5298, 0.0582, 0.2894], ["Ti", 0.7603, 0.3553, 0.811], ["Ti", 0.3076, 0.2287, 0.5277], ["O", 0.9968, 0.53, 0.2739], ["Ti", 0.253, 0.5734, 0.8796], ["O", 0.0068, 0.8406, 0.8842], ["O", 0.8267, 0.42, 0.6822], ["O", 0.4461, 0.6558, 0.2871], ["O", 0.5718, 0.5948, 0.5632], ["Ti", 0.9009, 0.2126, 0.1036], ["O", 0.4116, 0.8767, 0.7159], ["Ti", 0.3464, 0.7235, 0.3917], ["Ti", 0.0185, 0.9918, 0.8024], ["Ti", 0.5316, 0.3467, 0.3555], ["O", 0.9568, 0.0605, 0.4749], ["O", 0.6125, 0.3648, 0.5017], ["O", 0.4512, 0.2631, 0.6556], ["O", 0.7682, 0.9415, 0.5469], ["O", 0.8813, 0.0181, 0.7497], ["Ti", 0.6513, 0.8152, 0.875], ["Sc", 0.7708, 0.093, 0.4415], ["O", 0.9866, 0.8215, 0.5206], ["Ti", 0.684, 0.8367, 0.2496], ["O", 0.8276, 0.4959, 0.4521], ["Ti", 0.1134, 0.4098, 0.6678], ["O", 0.7427, 0.5019, 0.8924], ["O", 0.8472, 0.8643, 0.3284], ["O", 0.6295, 0.4968, 0.3236], ["O", 0.2549, 0.2065, 0.0408], ["Ti", 0.1383, 0.2794, 0.9153], ["O", 0.1868, 0.5439, 0.7495], ["O", 0.238, 0.4433, 0.9913], ["O", 0.102, 0.9926, 0.6637], ["Ti", 0.7636, 0.0278, 0.0249], ["Ti", 0.3746, 0.9426, 0.5413], ["O", 0.2381, 0.8881, 0.4952], ["O", 0.849, 0.3659, 0.1846], ["Sc", 0.7164, 0.0258, 0.7089], ["O", 0.0613, 0.3744, 0.8225], ["O", 0.4363, 0.0257, 0.4155], ["O", 0.2476, 0.6127, 0.4314], ["O", 0.6493, 0.1297, 0.5663], ["Ti", 0.039, 0.6103, 0.1392], ["Sc", 0.5324, 0.7368, 0.6572], ["Ti", 0.681, 0.5876, 0.4574], ["Sc", 0.1524, 0.4895, 0.3506], ["Ti", 0.9346, 0.6891, 0.9004], ["Ti", 0.8265, 0.8151, 0.4809], ["O", 0.4288, 0.5851, 0.0649], ["O", 0.3918, 0.0485, 0.8891], ["O", 0.3, 0.868, 0.0587], ["O", 0.2049, 0.5811, 0.1904], ["Ti", 0.381, 0.8767, 0.8736], ["O", 0.095, 0.1318, 0.855], ["O", 0.3009, 0.7288, 0.8841], ["Ti", 0.891, 0.5506, 0.6191], ["O", 0.5949, 0.3881, 0.7755], ["O", 0.9135, 0.0685, 0.0055], ["O", 0.1748, 0.1651, 0.4611], ["O", 0.5941, 0.2125, 0.3146], ["O", 0.2414, 0.362, 0.5857], ["Sc", 0.4374, 0.779, 0.1369], ["O", 0.9157, 0.565, 0.0324], ["O", 0.3994, 0.4936, 0.8315], ["O", 0.7883, 0.7513, 0.9202], ["O", 0.7769, 0.9016, 0.1232], ["Ti", 0.1609, 0.8248, 0.9693], ["O", 0.6257, 0.7074, 0.1612], ["O", 0.2409, 0.0918, 0.229], ["Ti", 0.7972, 0.4517, 0.0413], ["O", 0.3075, 0.827, 0.2729], ["O", 0.7477, 0.1528, 0.1185], ["O", 0.0513, 0.2842, 0.0541], ["O", 0.6773, 0.0029, 0.3253], ["O", 0.9902, 0.7475, 0.1686], ["O", 0.5102, 0.8404, 0.9668], ["O", 0.9344, 0.625, 0.7623]]}, "structure_after_r2scan": {"lattice_angstrom": [[11.592, -0.021, -0.093], [-0.021, 11.301, -0.023], [-0.093, -0.023, 11.298]], "sites_fractional": [["O", 0.0889, 0.9265, 0.3187], ["O", 0.8329, 0.3153, 0.9576], ["O", 0.0438, 0.3471, 0.3818], ["O", 0.273, 0.2658, 0.8078], ["Ti", 0.5536, 0.557, 0.192], ["Ti", 0.8944, 0.3957, 0.3431], ["Sc", 0.5628, 0.5229, 0.9108], ["Ti", 0.0763, 0.9437, 0.4978], ["O", 0.0015, 0.1509, 0.2184], ["O", 0.713, 0.2092, 0.7557], ["O", 0.3251, 0.0855, 0.6175], ["Ti", 0.419, 0.3382, 0.8004], ["O", 0.5679, 0.6749, 0.8269], ["O", 0.6425, 0.4768, 0.0783], ["Sc", 0.9546, 0.9194, 0.1959], ["Ti", 0.4016, 0.1598, 0.0136], ["Sc", 0.2431, 0.0843, 0.7704], ["O", 0.1001, 0.9287, 0.0878], ["O", 0.7975, 0.6741, 0.5724], ["Ti", 0.157, 0.2208, 0.1818], ["O", 0.5332, 0.8957, 0.2233], ["Ti", 0.0211, 0.211, 0.4775], ["O", 0.0366, 0.5111, 0.5663], ["Ti", 0.6022, 0.2712, 0.629], ["O", 0.0322, 0.2706, 0.6211], ["O", 0.6783, 0.9879, 0.8913], ["Ti", 0.3112, 0.4764, 0.135], ["O", 0.4479, 0.4177, 0.2186], ["O", 0.3969, 0.2847, 0.4103], ["O", 0.221, 0.3606, 0.2352], ["O", 0.4718, 0.1047, 0.1408], ["O", 0.8548, 0.254, 0.415], ["O", 0.4715, 0.2885, 0.947], ["Ti", 0.2093, 0.9382, 0.2114], ["O", 0.4435, 0.7915, 0.5085], ["O", 0.6889, 0.737, 0.39], ["O", 0.6478, 0.8508, 0.7179], ["O", 0.208, 0.9262, 0.8518], ["O", 0.1101, 0.6605, 0.9718], ["Ti", 0.5284, 0.054, 0.2913], ["Ti", 0.7587, 0.3555, 0.8091], ["Ti", 0.3062, 0.2284, 0.5231], ["O", 0.0004, 0.5327, 0.2751], ["Ti", 0.2521, 0.5744, 0.8778], ["O", 0.0067, 0.8424, 0.8851], ["O", 0.8275, 0.4185, 0.681], ["O", 0.4473, 0.6522, 0.2876], ["O", 0.5754, 0.5959, 0.5643], ["Ti", 0.9051, 0.2124, 0.104], ["O", 0.411, 0.8778, 0.7174], ["Ti", 0.3491, 0.719, 0.3916], ["Ti", 0.0162, 0.9948, 0.8034], ["Ti", 0.5326, 0.3437, 0.3551], ["O", 0.9565, 0.0581, 0.4712], ["O", 0.6115, 0.3652, 0.5044], ["O", 0.4463, 0.2641, 0.6526], ["O", 0.7728, 0.9425, 0.5482], ["O", 0.8791, 0.0223, 0.7539], ["Ti", 0.6498, 0.8151, 0.8768], ["Sc", 0.7705, 0.0949, 0.4409], ["O", 0.9878, 0.8191, 0.5212], ["Ti", 0.6858, 0.8376, 0.25], ["O", 0.8285, 0.4973, 0.4502], ["Ti", 0.1176, 0.4112, 0.6643], ["O", 0.7402, 0.5032, 0.8908], ["O", 0.8491, 0.8618, 0.3264], ["O", 0.6293, 0.4954, 0.3243], ["O", 0.2538, 0.2108, 0.0438], ["Ti", 0.1383, 0.2857, 0.9176], ["O", 0.1925, 0.5484, 0.7409], ["O", 0.238, 0.4443, 0.9925], ["O", 0.0985, 0.9971, 0.6644], ["Ti", 0.7649, 0.029, 0.0243], ["Ti", 0.3722, 0.9418, 0.5444], ["O", 0.2363, 0.8885, 0.4983], ["O", 0.851, 0.3668, 0.1832], ["Sc", 0.7154, 0.024, 0.7081], ["O", 0.0648, 0.3819, 0.8216], ["O", 0.4364, 0.0237, 0.4175], ["O", 0.2526, 0.6083, 0.4362], ["O", 0.6474, 0.1274, 0.5648], ["Ti", 0.0424, 0.6095, 0.1386], ["Sc", 0.5285, 0.7346, 0.66], ["Ti", 0.6826, 0.5873, 0.459], ["Sc", 0.1525, 0.4886, 0.3569], ["Ti", 0.9337, 0.6912, 0.9026], ["Ti", 0.8297, 0.8147, 0.4818], ["O", 0.4286, 0.5846, 0.065], ["O", 0.3847, 0.0527, 0.8901], ["O", 0.2995, 0.8694, 0.0592], ["O", 0.2061, 0.5825, 0.1925], ["Ti", 0.3794, 0.8801, 0.876], ["O", 0.0939, 0.1352, 0.8586], ["O", 0.3002, 0.7294, 0.8851], ["Ti", 0.8934, 0.5496, 0.6191], ["O", 0.5917, 0.3864, 0.7755], ["O", 0.9144, 0.067, 0.0083], ["O", 0.1731, 0.1604, 0.4572], ["O", 0.5975, 0.2088, 0.318], ["O", 0.2401, 0.3665, 0.5721], ["Sc", 0.4354, 0.7771, 0.1364], ["O", 0.9181, 0.5642, 0.0306], ["O", 0.3977, 0.4948, 0.8299], ["O", 0.7887, 0.7533, 0.9184], ["O", 0.7764, 0.9019, 0.1223], ["Ti", 0.1617, 0.825, 0.9679], ["O", 0.6241, 0.7058, 0.1597], ["O", 0.2414, 0.0918, 0.2317], ["Ti", 0.7975, 0.4532, 0.0393], ["O", 0.3083, 0.824, 0.2733], ["O", 0.7526, 0.1544, 0.1202], ["O", 0.0524, 0.2872, 0.0571], ["O", 0.6774, 0.9997, 0.326], ["O", 0.9912, 0.7488, 0.1606], ["O", 0.5078, 0.8425, 0.9674], ["O", 0.9372, 0.6242, 0.7638]]}, "run_times": ["r²SCAN and HSE06 on the channel's crystal in our DFT code (8 atoms): 26 s on 16 vCPUs (Intel Xeon).", "melt and quench of the insulator on the channel with PET-MAD, 10 runs (220 atoms): 549 to 1,225 s each on 16 vCPUs (AMD EPYC, Intel Xeon).", "r²SCAN relaxation of the stack in our DFT code, 10 runs (220 atoms): 139 to 567 s each on 16 vCPUs (AMD EPYC, Intel Xeon).", "melt, quench and vibrations of the glass with PET-MAD, on its energy's gradient, 6 runs (116 atoms): 4,211 to 4,891 s each on 4 vCPUs (AMD EPYC).", "r²SCAN relaxation of the glass in our DFT code, 6 runs (116 atoms): 177 to 601 s each on 16 vCPUs (AMD EPYC, Intel Xeon).", "levels of the glass in our DFT code, once with HSE06 and twice with dielectric-dependent PBE0, 6 runs (116 atoms): 321 to 1,067 s each on 16 vCPUs (AMD EPYC, Intel Xeon)."]}